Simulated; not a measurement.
{"formula": "BaSmCuS3", "space_group": "Cmcm", "property": "Seebeck coefficient against doping and temperature", "of": {"carriers": "electrons"}, "method": {"name": "Boltzmann equation at a constant relaxation time, on HSE06's bands without spin–orbit coupling, as our own script fitted them to its levels and r²SCAN's", "program": "Our DFT code and BoltzTraP2 26.3.1", "known_error": "In our only tests with gaps over 1 eV in r²SCAN, on three oxides and TiCoSb, whose gaps reach 2.2 eV, it fell short of all 14 measured coefficients, typically by a third. Those tests were with spin–orbit coupling."}, "notes": ["BoltzTraP2 interpolated the bands from 184 k-points that symmetry leaves distinct, and misses further points near the edges by about 2 meV.", "Each mass is that of one parabolic band with as many electrons and the same conductivity or Seebeck coefficient.", "The values without an axis are for grains of all orientations side by side.", "While one sign of carrier conducts, the coefficient depends on how the relaxation time changes with energy, and not on its length. The second set of values has scattering in proportion to the density of states, which in doped crystals missed measurements by more, nearly always falling short, and sometimes had the wrong sign.", "The highest power factor is sought among the dopings of 10¹⁷ to 10²¹ per cm³ that give the coefficient the carriers' own sign, and leave the Fermi level within 0.5 eV of the gap.", "Doping only moves the Fermi level in the static crystal's bands, which is crude at 10²¹ per cm³. Phonon drag and polarons are left out, and whether the crystal can be so doped or so heated isn't calculated.", "The remaining notes are on the crystal's structure and ground state.", "Sm is calculated as trivalent, with its 4f electrons held in the core, so their moment and levels are left out. Its PAW file is pslibrary's, regenerated with an added f projector that was set by agreement with VASP.", "Sm's empty 4f level may really lie below the conduction band, and narrow the gap.", "r²SCAN puts Cu's and Ag's filled d levels too high, so such a compound's gap is typically 0.6 to 1.1 eV too narrow, and can close."], "caution": "Some of these results are doubtful; see the notes after them.", "structure": {"cell": {"a": 4.057, "b": 13.561, "c": 10.436}, "sites": [["Ba", "4c", 0, 0.2557, 0.25], ["Sm", "4a", 0, 0, 0], ["Cu", "4c", 0, 0.5317, 0.25], ["S", "4c", 0, 0.9331, 0.25], ["S", "8f", 0, 0.367, 0.5693]], "relaxed_in": "r²SCAN", "starting_structure": "a calculated one from the Open Quantum Materials Database"}, "values": {"net_doping_per_cm3": [1e+18, 1e+19, 1e+20, 1e+21], "seebeck_coefficient_microvolt_per_K": {"300 K": [-423, -231, -79, null], "600 K": [-514, -318, -140, null], "900 K": [-568, -370, -184, null]}, "seebeck_coefficient_with_scattering_by_density_of_states_microvolt_per_K": {"300 K": [-374, -187, -53, null], "600 K": [-465, -270, -101, null], "900 K": [-517, -321, -139, null]}, "seebeck_coefficient_by_axis_microvolt_per_K": {"a": {"300 K": [-424, -231, -79, null], "600 K": [-515, -319, -141, null], "900 K": [-570, -373, -187, null]}, "b": {"300 K": [-424, -232, -78, null], "600 K": [-514, -317, -138, null], "900 K": [-565, -368, -180, null]}, "c": {"300 K": [-421, -229, -77, null], "600 K": [-511, -315, -136, null], "900 K": [-563, -366, -178, null]}}, "conductivity_over_relaxation_time_1e18_per_ohm_m_s": {"300 K": [0.053, 0.52, 5.1, null], "600 K": [0.051, 0.51, 5.0, null], "900 K": [0.05, 0.5, 4.9, null]}, "conductivity_over_relaxation_time_by_axis_1e18_per_ohm_m_s": {"a": {"300 K": [0.086, 0.85, 8.4, null], "600 K": [0.084, 0.84, 8.3, null], "900 K": [0.083, 0.83, 8.2, null]}, "b": {"300 K": [0.039, 0.39, 3.8, null], "600 K": [0.038, 0.38, 3.7, null], "900 K": [0.037, 0.37, 3.6, null]}, "c": {"300 K": [0.033, 0.33, 3.1, null], "600 K": [0.032, 0.32, 3.1, null], "900 K": [0.031, 0.31, 3.0, null]}}, "fermi_level_above_the_conduction_band_bottom_eV": {"300 K": [-0.06, 0.0, 0.13, null], "600 K": [-0.18, -0.06, 0.11, null], "900 K": [-0.32, -0.14, 0.08, null]}, "conductivity_mass_in_electron_masses": {"300 K": [0.54, 0.54, 0.55, null], "600 K": [0.55, 0.55, 0.56, null], "900 K": [0.56, 0.56, 0.57, null]}, "seebeck_mass_in_electron_masses": {"300 K": [0.58, 0.58, 0.59, null], "600 K": [0.59, 0.59, 0.59, null], "900 K": [0.59, 0.59, 0.6, null]}, "highest_power_factor_over_relaxation_time_1e10_W_per_m_K2_s": {"300 K": 3.5, "600 K": 9.8, "900 K": 18}, "doping_at_that_power_factor_per_cm3": {"300 K": 4e+19, "600 K": 1e+20, "900 K": 2e+20}, "seebeck_coefficient_at_that_power_factor_microvolt_per_K": {"300 K": -130, "600 K": -132, "900 K": -135}, "gap_of_these_bands_eV": 2.06}, "ground_state": {"method": "r²SCAN", "program": "our DFT code", "energy_above_hull_meV_per_atom": 0, "magnetic_order_without_4f_moments": "none"}, "notes_on_the_results": {"notes": ["The bands are r²SCAN's, corrected by a fit to HSE06's own levels at 79 k-points. Near the edges the fit misses a point that is left out of it by about 11 meV, on average.", "The bands have a gap of 2.06 eV, against a gap of 1.37 eV in r²SCAN. The 4f electrons of Sm are held in the core. That leaves out their moments, which would scatter the carriers, and their levels, which may lie in the gap and trap them.", "Within 0.3 eV of their bottom, the conduction bands have minima at the zone-boundary point k = (0, 1, 0) (one valley). Here k is in the reciprocal axes of the conventional cell. Near the valence band's top the fit misses one of HSE06's own levels by 31 meV. Valleys with a barrier of under 15 meV between them count as one.", "These bands leave out spin–orbit coupling, which our DFT code can't give with the PAW files that we made to hold 4f in the core. It would change the coefficient wherever it splits or moves a band's edge. In VASP's r²SCAN, the bands have a gap of 1.37 eV with it, and a gap of 1.38 eV without.", "A null Seebeck coefficient at one doping is where the Fermi level would lie over 0.5 eV beyond the gap, which wasn't calculated.", "The remaining notes are on the crystal's structure and ground state.", "Learned potentials relaxed some other structures of this formula and put them higher, and DFT didn't calculate them, so one may still be lower."]}, "run_times": {"this_property": ["Our DFT code, r²SCAN single point with band energies, 3 runs (12 atoms, 48 k-points): from 17 s (bands at 11 k-points) to 23 s (bands at 34 k-points) on 4 vCPUs (Intel Xeon), summing to 58 s.", "Our DFT code, r²SCAN single point with band energies, 2 runs (12 atoms, 48 k-points): 10 s (bands at 83 k-points) and 13 s (bands at 90 k-points) on 16 vCPUs (Intel Xeon).", "Gaussian-process model of a hybrid's correction to the bands, 4 runs: 2 to 3 s each on 4 vCPUs, summing to 10 s.", "Our DFT code, HSE06 single point with band energies, 3 runs (12 atoms, 24 k-points, light settings): from 2.9 min (bands at 20 k-points) to 4.6 min (bands at 28 k-points) on 16 vCPUs (Intel Xeon), summing to 11 min.", "BoltzTraP2, band interpolation and Boltzmann transport (12 atoms, 9 bands, 184 irreducible k-points): 3 s on 4 vCPUs (AMD EPYC).", "BoltzTraP2, band interpolation and search for valleys (12 atoms, 9 bands, 184 irreducible k-points): 2 s on 4 vCPUs (AMD EPYC).", "Together these used 3.0 vCPU-hours."]}}